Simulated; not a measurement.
{"formula": "AlP", "space_group": "F-43m", "property": "the optical frequencies, with the atoms that move in each", "method": {"name": "lattice dynamics at Γ, starting from the crystal as relaxed in OFR2", "program": "VASP 6.6.1", "run_in": "OFR2", "as_run": ["VASP calculated the vibrations at Γ from displacements in OFR2, for the relaxed crystal."], "in_general": "The harmonic frequencies at the zone centre of the primitive cell are calculated in the ground state's own method and magnetic order, for a metal or an insulator. They leave out the longitudinal shift, anharmonicity and the rest of the zone, so they can't show that a crystal is stable. Against 15 or more crystals' measurements, r²SCAN's and HSE06's highest frequency was typically 2 or 3% off, more if soft. Our DFT code gives the force constants, or VASP the forces on displaced atoms, from which our own scripts take them. The scripts impose the crystal's symmetry and the acoustic sum rule, and find the modes."}, "notes": ["VASP calculated the vibrations at Γ from displacements in OFR2, for the relaxed crystal."], "values": {"lowest_optical_vibration_at_Γ_in_cm⁻¹": 435, "highest_vibration_at_Γ_without_the_longitudinal_shift_in_cm⁻¹": 435}, "structure": {"cell": {"a": 5.468}, "sites": [["Al", "4a", 0, 0, 0], ["P", "4c", 0.25, 0.25, 0.25]], "relaxed_in": "OFR2", "starting_structure": "a measured one from the Crystallography Open Database"}, "notes_on_the_results": {"notes": ["Optical vibrations at Γ in cm⁻¹: 435 (×3). Its kinetic energy is 53% Al and 47% P. In a polar crystal these are the transverse frequencies.", "Each element's frequency in cm⁻¹, if one of its atoms moved in every primitive cell, all in step, with the other atoms held, as a root mean square over sites and directions: Al 318 and P 297. That leaves out the forces between an atom and its own copies, the nearest 3.9 Å away, so an atom that moved alone could be far faster. The root mean square of all the frequencies at Γ, with the three acoustic ones as zero, is 308 cm⁻¹."]}, "run_times": {"this_calculation": ["VASP, OFR2 forces in one displaced cell for Γ phonons, 4 runs (2 atoms, 6×6×6 k-mesh): 11 to 23 s each on 16 vCPUs, summing to 58 s."]}}